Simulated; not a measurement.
{"formula": "Ca3CeTi4O12", "space_group": "Pm", "property": "band gap", "method": {"name": "HSE06, without phonons or spin–orbit coupling", "program": "dft"}, "notes": ["HSE06 exaggerates a metal's splitting of the spins, and can make a half-metal of one that really has no such gap, or no moments.", "The calculation keeps the crystal's symmetry, so it could miss a gap that needs orbitals or charges to order, or atoms to pair.", "The remaining notes are on the crystal's structure and ground state.", "r²SCAN+U can choose the wrong magnetic order, or give one to a crystal that really has none."], "caution": "Some of these results are doubtful; see the notes after them.", "structure": {"cell": {"a": 5.416, "b": 7.705, "c": 5.488, "beta": 90.13}, "sites": [["Ca", "1a", 0, 0, 0], ["Ca", "1a", 0.4843, 0, 0.5053], ["Ca", "1b", 0.5013, 0.5, 0.5873], ["Ce", "1b", 0.9855, 0.5, 0.0837], ["Ti", "2c", 0.4916, 0.2453, 0.0447], ["Ti", "2c", 0.9931, 0.2461, 0.5446], ["O", "1a", 0.57, 0, 0.0709], ["O", "1a", 0.914, 0, 0.5604], ["O", "1b", 0.0701, 0.5, 0.5354], ["O", "1b", 0.4225, 0.5, 0.0225], ["O", "2c", 0.1979, 0.2127, 0.2516], ["O", "2c", 0.2822, 0.2081, 0.7563], ["O", "2c", 0.7023, 0.2944, 0.3332], ["O", "2c", 0.7825, 0.2858, 0.8346]], "relaxed_in": "r²SCAN+U (U = 1 eV on Ce and 1.4 eV on Ti)", "starting_structure": "a guess, made by putting other elements into another crystal's structure, and relaxing or resizing it with learned potentials"}, "values": {"band_gap_eV": 0.0, "gap_of_one_spin_eV": 2.31, "sizes_of_the_largest_moments_within_atomic_spheres_μB": {"Ce": 0.92, "Ti": 0.18}}, "ground_state": {"method": "r²SCAN+U", "program": "dft", "energy_above_hull_meV_per_atom": 0, "band_gap_eV": 0.0, "magnetic_order": "ferrimagnetic"}, "notes_on_the_results": {"notes": ["It is a half-metal in HSE06: the spin of the positive moments has a gap of 2.31 eV, with the Fermi level about 2.2 eV above the gap's lower edge.", "In r²SCAN+U it is a half-metal too.", "The remaining notes are on the crystal's structure and ground state.", "The ground state's Fermi level lies about 1.0 eV above a gap of about 2.5 eV, with 2 electrons between them for every 20 atoms.", "The crystal comes out as a metal with its U, which suits insulators: a U favours moments, and an order of charges or orbitals that would open a gap can be missed."], "on_the_method": {"known_error": "In our tests HSE06 and r²SCAN disagreed on which magnets are half-metals, as on Co₂MnSi and Co₂FeSi, and we have no test of one spin's gap against measurement."}}, "run_times": {"this_property": ["HSE06 single point with band energies, 2 runs (20 atoms, 64 k-points, bands at 2 k-points, spin-polarised): 20 to 35 min each on 16 vCPUs (Intel Xeon).", "PBEsol+U single point, 2 runs (20 atoms, 12 k-points, spin-polarised): 35 to 65 s each on 4 vCPUs (Intel Xeon).", "PBEsol+U search for the lowest filling of the orbitals (20 atoms, 12 k-points, spin-polarised, light settings): 1.8 min on 4 vCPUs (Intel Xeon).", "Together these used 15 vCPU-hours."]}}